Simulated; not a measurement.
{"formula": "Gd3AlO", "space_group": "Pm-3m", "property": "phonon spectrum", "method": {"name": "harmonic phonons by finite displacements in r²SCAN", "program": "The DFT code for the forces and phonopy 4.13 for the interpolation, with our own scripts for the force constants and sums", "known_error": "In our tests on crystals that r²SCAN makes magnetic metals, the highest optical frequency at Γ, without any longitudinal shift, was typically 4% from the measured one and at worst 19% (12 crystals), but it gave a stable ferromagnet (hcp Co) a large imaginary mode in two programs."}, "notes": ["The force constants are from frozen waves at 6 distinct wavevectors, on a superlattice that is at least 13 Å across.", "Its magnetic state has less symmetry than its space group, as has any distortion that comes with it, which can split modes, and where it makes two kinds of one named point, the softer is listed.", "The electrons are smeared by 0.15 eV, which weakens any anomaly that comes from the Fermi surface.", "The sums over the modes are given whether or not the crystal survives to each temperature, and leave out anharmonicity, thermal expansion, the electrons' part and the spins' part.", "The k-points can move a metal's low modes far: in our tests a denser mesh raised one by half in one metal, and made a large imaginary one real in another.", "An instability that the Fermi surface causes between the calculated wavevectors could be missed, as could a weak one to a uniform strain.", "The Debye temperature is that of a Debye spectrum with the same mean frequency, and can lie far from the usual one, which rests on the sound waves.", "The dispersion's lines are in the reciprocal axes of the conventional cell, and run from Γ up to the wave that doubles the primitive cell. A point with * is interpolated, which is least sure for the lowest branches, and can make a real mode imaginary. The moments make some equivalent directions unlike. Each line is only one of those, and its indices don't say which.", "The remaining notes are on the crystal's structure and ground state.", "r²SCAN can choose the wrong magnetic order in a metal."], "caution": "The crystal's structure or ground state is in some doubt; see the notes after the results.", "values": {"has_imaginary_modes": false, "highest_frequency_cm-1": 396, "optical_frequencies_at_gamma_cm-1": [104, 104, 110, 129, 140, 140, 165, 177, 177, 394, 396, 396], "frequencies_at_zone_boundary_cm-1": {"M": [33, 79, 83, 84, 88, 104, 119, 121, 172, 191, 201, 202, 369, 379, 381], "R": [43, 43, 56, 104, 110, 110, 127, 127, 184, 191, 202, 202, 371, 376, 376], "X": [67, 67, 78, 83, 84, 87, 132, 132, 141, 178, 190, 211, 377, 384, 393]}, "dispersion_cm-1": {"(ζ, 0, 0)": {"ζ = 0": [0, 0, 0, 104, 104, 110, 129, 140, 140, 165, 177, 177, 394, 396, 396], "ζ = 1/8*": [20, 21, 38, 101, 102, 108, 129, 139, 139, 168, 179, 181, 393, 393, 395], "ζ = 1/4*": [40, 40, 67, 94, 97, 103, 130, 136, 139, 173, 184, 194, 387, 390, 395], "ζ = 3/8*": [56, 57, 82, 86, 88, 93, 131, 134, 140, 177, 188, 206, 380, 386, 394], "ζ = 1/2": [67, 67, 78, 83, 84, 87, 132, 132, 141, 178, 190, 211, 377, 384, 393]}, "(ζ, ζ, 0)": {"ζ = 0": [0, 0, 0, 104, 104, 110, 129, 140, 140, 165, 177, 177, 394, 396, 396], "ζ = 1/8*": [29, 31, 51, 99, 102, 106, 130, 135, 140, 173, 181, 184, 391, 393, 394], "ζ = 1/4*": [52, 54, 80, 86, 98, 103, 124, 126, 150, 183, 190, 199, 382, 389, 389], "ζ = 3/8*": [44, 72, 82, 83, 91, 112, 115, 121, 165, 189, 199, 203, 373, 382, 383], "ζ = 1/2": [33, 79, 83, 84, 88, 104, 119, 121, 172, 191, 201, 202, 369, 379, 381]}, "(ζ, ζ, ζ)": {"ζ = 0": [0, 0, 0, 104, 104, 110, 129, 140, 140, 165, 177, 177, 394, 396, 396], "ζ = 1/8*": [37, 37, 60, 101, 101, 102, 134, 134, 135, 181, 183, 183, 391, 392, 392], "ζ = 1/4": [55, 55, 85, 94, 98, 98, 124, 124, 153, 195, 195, 200, 384, 385, 385], "ζ = 3/8*": [47, 47, 65, 103, 107, 107, 124, 124, 175, 197, 201, 201, 375, 379, 379], "ζ = 1/2": [43, 43, 56, 104, 110, 110, 127, 127, 184, 191, 202, 202, 371, 376, 376]}}, "density_of_states": {"bin_width_cm-1": 20, "percent_of_modes": [0, 1, 9, 9, 12, 10, 11, 3, 5, 12, 7, 0, 0, 0, 0, 0, 0, 0, 8, 12]}, "mean_frequency_cm-1": 174, "mean_frequency_by_element_cm-1": {"Gd": 102, "Al": 193, "O": 372}, "debye_temperature_of_the_mean_frequency_K": 334, "widest_gap_cm-1": 158, "branch_groups": [{"branches": 12, "range_cm-1": [0, 211], "kinetic_energy_percent": {"Gd": 74, "Al": 25}}, {"branches": 3, "range_cm-1": [369, 396], "kinetic_energy_percent": {"O": 96}}], "zero_point_energy_meV_per_atom": 32.4, "vibrational_free_energy_meV_per_atom": {"50 K": 32, "100 K": 27, "200 K": 5, "298 K": -26, "600 K": -166, "1000 K": -411}, "vibrational_entropy_J_per_K_mol_atoms": {"50 K": 4.9, "100 K": 13.5, "200 K": 26.6, "298 K": 35.5, "600 K": 52.2, "1000 K": 64.8}, "isochoric_heat_capacity_J_per_K_mol_atoms": {"50 K": 8.8, "100 K": 15.9, "200 K": 21.3, "298 K": 23.1, "600 K": 24.4, "1000 K": 24.8}, "isochoric_specific_heat_at_298_K_J_per_g_K": 0.224, "mean_on_site_force_constant_N_per_m": {"Gd": 116, "Al": 60, "O": 133}, "rms_displacement_along_one_axis_at_298_K_Å": {"Gd": 0.088, "Al": 0.095, "O": 0.079}, "rms_displacement_along_one_axis_at_0_K_Å": {"Gd": 0.035, "Al": 0.058, "O": 0.055}}, "structure": {"cell": {"a": 4.781}, "sites": [["Gd", "3c", 0, 0.5, 0.5], ["Al", "1a", 0, 0, 0], ["O", "1b", 0.5, 0.5, 0.5]], "relaxed_in": "r²SCAN", "starting_structure": "a calculated one, made by putting other elements into a structure from the Materials Project or the Crystallography Open Database and relaxing it with the learned potential PET-OMat"}, "ground_state": {"method": "r²SCAN", "program": "dft", "energy_above_hull_meV_per_atom": 20, "magnetic_order": "antiferromagnetic"}, "notes_on_the_results": {"notes": ["The zone's boundary is listed only where a wave doubles the cell. The softest mode there has 100% of its kinetic energy on Gd. Gd moves furthest.", "The forces are those of its calculated antiferromagnetic order at 0 K.", "The remaining notes are on the crystal's structure and ground state.", "In its magnetic order, a distortion strains the crystal by up to 0.9%, which is averaged out in the structure that is given."]}, "run_times": {"this_property": ["r²SCAN single point, 30 runs (spin-polarised): from 35 s (10 atoms, 8×8×8 k-mesh) to 7.5 min (20 atoms, 256 k-points) on 16 vCPUs, summing to 93 min.", "phonopy, phonon spectrum and thermal properties from given force constants (5 atoms): 1 s on 4 vCPUs (Intel Xeon).", "phonopy, phonon density of states from given force constants (5 atoms): 1 s on 4 vCPUs (Intel Xeon).", "phonopy, phonon dispersion from given force constants (5 atoms): 1 s on 4 vCPUs (Intel Xeon).", "Together these used 25 vCPU-hours."]}}